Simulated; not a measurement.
{"formula": "Ca2Pd3As5", "space_group": "Ibam", "property": "orbital make-up of the electronic states", "method": {"name": "r²SCAN, with Löwdin's projections of the states", "program": "our DFT code", "known_error": "In our tests on 61 crystals, our DFT code and VASP agreed within 0.05 eV on a centre and 1 point on a share nine times in ten, but another choice of orbitals often changes a share by 10 to 60% of itself, and typically moves a centre by 0.1 eV, or by 0.3 for an early metal's d and 0.7 for a metal's p."}, "notes": ["Our DFT code projects the states on free atoms' orbitals, made orthogonal by Löwdin's method, and our own script averages over energy, so counts and shares are approximate.", "A shell's centre is the mean energy of the middle 80% of its filled states, over all its element's atoms, and its marks are the means around their 10% and 90% points. Its count includes its share of the bonds, so a formally empty shell has one too.", "Energies are from the Fermi level, and states are counted down to −12 eV, or −17 for As 4s and As 4p. A shell may have gaps between its marks, so its centre is a mean and needn't be a level. Weight in a distant band can pull a mark far out, and the centre too.", "Densities of states are of both spins, and are converged to about 5%, except beside narrow peaks and in dips. Those at the Fermi level are averaged over about 0.1 eV, so beside a steep edge they take in its tail.", "The rest of the states lies in shells that aren't named, such as most elements' outer s, or in no orbital, as between the atoms. Most metals' empty p shells aren't projected on, so their neighbours' counts and shares take in part of that weight.", "The empty d shell of Ca is projected on for the shares, and not for the counts.", "The d shell of Ca is wide enough to take in part of the neighbours' states, so its weight at the Fermi level can be too high."], "structure": {"cell": {"a": 10.182, "b": 11.717, "c": 6.641}, "sites": [["Ca", "8j", 0.2258, 0.3747, 0], ["Pd", "4a", 0, 0, 0.25], ["Pd", "8j", 0.1055, 0.6444, 0], ["As", "4b", 0.5, 0, 0.25], ["As", "8g", 0, 0.221, 0.25], ["As", "8j", 0.1545, 0.108, 0]], "relaxed_in": "r²SCAN", "starting_structure": "a calculated one from the Alexandria database"}, "values": {"filled_shells": {"Pd 4d": {"electrons_per_atom": 9.2, "centre_eV": -3.68, "lower_mark_eV": -5.4, "upper_mark_eV": -1.8}, "As 4s": {"electrons_per_atom": 1.7, "centre_eV": -11.27, "lower_mark_eV": -13.7, "upper_mark_eV": -4.4}, "As 4p": {"electrons_per_atom": 3.7, "centre_eV": -3.85, "lower_mark_eV": -6.9, "upper_mark_eV": -0.8}}, "states_at_the_fermi_level_per_eV_per_atom": 0.4, "mean_states_per_eV_per_atom_in_ranges_from_the_fermi_level": {"−1.5 to 0 eV": 0.43, "−0.3 to 0 eV": 0.42, "0 to 0.3 eV": 0.39, "0 to 1.5 eV": 0.38}, "shares_at_the_fermi_level_percent": {"As 4p": 53, "Pd 4d": 26, "Ca 3d": 8, "As 4s": 8, "the rest": 6}, "states_at_the_fermi_level_per_eV_per_atom_of_its_element": {"Ca 3d": 0.16, "Pd 4d": 0.34, "As 4s": 0.061, "As 4p": 0.43}}, "ground_state": {"method": "r²SCAN", "program": "our DFT code", "energy_above_hull_meV_per_atom": 116, "magnetic_order": "none"}, "notes_on_the_results": {"notes": ["Within 1.5 eV of the Fermi level the density of states, per eV and atom and averaged over about 0.1 eV, is highest (0.53) at the lower end of that range. Within 1.5 eV of the Fermi level it is lowest (0.26) at +0.55 eV."]}, "run_times": {"this_property": ["Our DFT code, r²SCAN single point with density of states, 2 runs (20 atoms, 6×6×6 k-mesh, 12×12×12 k-mesh for the density of states): 76 s to 3.0 min each on 16 vCPUs.", "Of these, the runs added for the analysis of the shells (methods run: r²SCAN) used 48 vCPU-minutes.", "Of these, the runs added for the analysis of the Fermi level (methods run: r²SCAN) used 20 vCPU-minutes.", "A calculation may also rest on runs that weren't added for it."]}}